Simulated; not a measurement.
{"formula": "CaBiF5", "space_group": "C2/c", "property": "orbital make-up of the electronic states", "method": {"name": "r²SCAN, with Löwdin's projections of the states", "program": "our DFT code", "known_error": "In our tests on 61 crystals, our DFT code and VASP agreed within 0.05 eV on a centre and 1 point on a share nine times in ten, but another choice of orbitals often changes a share by 10 to 60% of itself, and typically moves a centre by 0.1 eV, or by 0.3 for an early metal's d and 0.7 for a metal's p."}, "notes": ["Our DFT code projects the states on free atoms' orbitals, made orthogonal by Löwdin's method, and our own script averages over energy, so counts and shares are approximate.", "A shell's centre is the mean energy of the middle 80% of its filled states, over all its element's atoms, and its marks are the means around their 10% and 90% points. Its count includes its share of the bonds, so a formally empty shell has one too.", "What a shell has below the lowest energy that is counted, as in the 2s bands of N, O and F, is left out, so its count can be short.", "Energies are from the valence-band top, and states are counted down to −12 eV, or −17 for Bi 6s. A shell may have gaps between its marks, so its centre is a mean and needn't be a level. Weight in a distant band can pull a mark far out, and the centre too.", "The shares of the highest filled and the lowest empty state are means over any states that are degenerate with them. Those within 0.3 eV can differ, since a flatter band nearby can outweigh that state.", "The rest of the states lies in shells that aren't named, such as most elements' outer s, or in no orbital, as between the atoms. Most metals' empty p shells aren't projected on, so their neighbours' counts and shares take in part of that weight.", "The empty d shell of Ca is projected on for the shares, and not for the counts.", "The d shell of Ca is wide enough to take in part of the neighbours' states, so its weight in the filled states can be too high.", "These states are calculated without spin–orbit coupling, which would split Bi 6p.", "The remaining notes are on the crystal's structure and ground state.", "Without spin–orbit coupling, the gap in r²SCAN of a compound of Pb, Bi or Po can be far wider than the real one, as it is in PbTe and Bi₂Te₃.", "With spin–orbit coupling a gap in r²SCAN is usually too narrow, so it needn't be nearer the real one than the gap without."], "caution": "The crystal's structure or ground state is in some doubt; see the notes after the results.", "values": {"filled_shells": {"Bi 6s": {"electrons_per_atom": 1.9, "centre_eV": -7.16, "lower_mark_eV": -9.4, "upper_mark_eV": -0.4}, "Bi 6p": {"electrons_per_atom": 0.9, "centre_eV": -4.19, "lower_mark_eV": -5.3, "upper_mark_eV": -2.9}, "F 2p": {"electrons_per_atom": 5.7, "centre_eV": -2.76, "lower_mark_eV": -4.4, "upper_mark_eV": -1.7}}, "shares_within_0.3_eV_of_the_valence_band_top_percent": {"F 2p": 70, "Bi 6s": 26, "Ca 3d": 2, "the rest": 2}, "shares_within_0.3_eV_of_the_conduction_band_bottom_percent": {"Bi 6p": 74, "F 2p": 16, "Ca 3d": 3, "the rest": 7}, "shares_of_the_highest_filled_state_percent": {"F 2p": 71, "Bi 6s": 27, "Ca 3d": 1, "the rest": 1}, "shares_of_the_lowest_empty_state_percent": {"Bi 6p": 76, "F 2p": 14, "Ca 3d": 2, "the rest": 7}}, "structure": {"cell": {"a": 9.687, "b": 7.099, "c": 8.332, "beta": 114.63}, "sites": [["Ca", "4e", 0, 0.4699, 0.25], ["Bi", "4a", 0, 0, 0], ["F", "4e", 0, 0.1358, 0.25], ["F", "8f", 0.0138, 0.3135, 0.9569], ["F", "8f", 0.2497, 0.4672, 0.3643]], "relaxed_in": "r²SCAN", "starting_structure": "a calculated one from the Alexandria database"}, "ground_state": {"method": "r²SCAN", "program": "our DFT code", "energy_above_hull_meV_per_atom": 137, "magnetic_order": "none"}, "notes_on_the_results": {"notes": ["The remaining notes are on the crystal's structure and ground state.", "Another structure of this formula, one from the Materials Project in space group P2_1/c, lies 99 meV per atom below the crystal."]}, "run_times": {"this_property": ["Our DFT code, r²SCAN single point with density of states, 2 runs (14 atoms, 100 k-points, 800-point k-mesh for the density of states): 28 s each on 16 vCPUs (AMD EPYC).", "Of these, the runs added for the analysis of the shells (methods run: r²SCAN) used 7.5 vCPU-minutes.", "Of these, the runs added for the analysis of the band edges (methods run: r²SCAN) used 7.5 vCPU-minutes.", "A calculation may also rest on runs that weren't added for it."]}}